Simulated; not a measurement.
{"formula": "CdPdH2F8", "space_group": "C2/m", "property": "Bader charges", "method": {"name": "r²SCAN+rVV10, with Bader's analysis of the density", "program": "our DFT code", "known_error": "In our tests on over 100 crystals, our DFT code's and VASP's mean charges of an element differed by 0.01 e in the median, and by about 0.3 e at most, in perchlorates, where our DFT code's match a calculation with all the electrons."}, "notes": ["Sites are numbered by element in the order of the structure's list, and are given only where an element's atoms differ by 0.05 e or more.", "A Bader charge is not an oxidation state: in a salt it's usually smaller, and in an alloy it also counts how the atoms share the space.", "Our own script averages the atoms' charges, and gives any maximum of the density on a bond between two like atoms of a non-metal or metalloid to those atoms.", "The remaining notes are on the crystal's structure and ground state.", "In our tests on compounds of Rh, Ir, Pd, Pt or Au with oxygen or a halogen, the gap in r²SCAN+rVV10 was typically 30 to 50% narrower than HSE06's, which may itself be too wide."], "values": {"mean_charges_e": {"Cd": 1.54, "Pd": 1.89, "H": 0.75, "F": -0.62}, "charges_of_unlike_sites_e": {"F1": -0.57, "F2": -0.76, "F3": -0.57}, "mean_basin_volumes_Å3": {"Cd": 15.2, "Pd": 10.4, "H": 0.8, "F": 14.5}}, "structure": {"cell": {"a": 8.07, "b": 5.546, "c": 6.524, "beta": 93.85}, "sites": [["Cd", "2a", 0, 0, 0], ["Pd", "2c", 0, 0, 0.5], ["H", "4i", 0.2752, 0, 0.7724], ["F", "4i", 0.236, 0, 0.554], ["F", "4i", 0.2755, 0, 0.9245], ["F", "8j", 0.0119, 0.2297, 0.2817]], "relaxed_in": "r²SCAN+rVV10", "starting_structure": "a calculated one from the Alexandria database"}, "ground_state": {"method": "r²SCAN+rVV10", "program": "our DFT code", "energy_above_hull_meV_per_atom": 48, "magnetic_order": "none"}, "run_times": {"this_property": ["Our DFT code, r²SCAN+rVV10 single point with Bader charges (12 atoms, 288 k-points): 13 s on 16 vCPUs (Intel Xeon)."]}}